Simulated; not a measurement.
{"material": "amorphous Sb₂₃Te₆₇Se₁₀", "nominal_atomic_percent": {"Sb": 23.0, "Se": 10.0, "Te": 67.0}, "how_its_cells_were_made": "A learned potential (a NEP) cooled 6 melts of about 99 atoms (starting temperature 1200 K) at 0.7 to 2.1 K/ps, under 0.3 GPa, and another, PET-MAD, annealed them. VASP, in r²SCAN+rVV10 without spin, then relaxed each glass's atoms and volume at 0 K. The melts were cooled under a load, which was chosen to bring six trial glasses near their measured densities. So fast a quench leaves more disorder than a real glass has, and the composition may really crystallise or unmix.", "remarks": ["Some of these results are doubtful; see the notes after them."], "cells": 5, "density": {"method": "The volume that VASP's r²SCAN+rVV10 gave after the learned potential's quench.", "known_error": "It was about 4% under the measured density in 32 chalcogenide glasses and films.", "g_per_cm3": 5.79}, "thermal_conductivity": {"method": "Calculated by the harmonic theory of Allen and Feldman, in r²SCAN+rVV10 without spin, by our plane-wave PAW DFT code. That relaxed each cell's atoms again at its volume, to 0.003 eV/Å, and found its force constants by perturbation theory, at 300 eV and Γ. They were interpolated to 4×4×4 wavevectors. The long-ranged forces of the Born charges are left out in every cell, where the filled and empty levels at that k-point, which may be a defect's, lie within 0.5 eV, and the levels there are smeared by 0.05 eV. A mode's diffusivity sums its couplings to the others by the heat flux, and we gave that sum's delta function a Gaussian's standard deviation of 0.26 to 0.27 meV, which is four spacings of the lower half of the modes. The modes have Bose–Einstein statistics, and the structure is frozen at every temperature. Anharmonicity, the long free paths of sound waves, any electrons' heat and a film's interfaces are left out.", "known_error": "It usually reads low, and it failed its check on changes. For about 35 chalcogenide glasses and films at room temperature, it gave a median of about 0.75 of the measured value, and 0.6 to 1.15 for eight in ten. Most bulk selenides read about 0.7, as did Ge₂Sb₂Te₅, the best-measured film, while one laboratory's films and two Te-rich glasses mostly read high. It followed the changes among bulk Ge–Ga–Se glasses, but among like tellurides it did worse than assuming none. Other temperatures are unchecked, and many such glasses soften or crystallise below 600 K.", "numerical_tests": "In tests on about ten chalcogenide cells, another k-point moved the value at 300 K by up to 4%, and the recommended 500 eV by about 1% at most. Leaving out the Born charges' forces lowered it by 2 to 6%. VASP's force constants, with our own sum, gave 7% more in one cell. Twice the atoms moved GeSe₂'s by −1 ± 3%.", "cautions": ["Some of these results are doubtful; see the notes after them."], "at_300_k_w_per_m_k": 0.158, "its_standard_error_over_the_cells": 0.006, "by_cell_at_300_k_w_per_m_k": {"1": 0.146, "2": 0.153, "3": 0.149, "4": 0.176, "5": 0.167}, "thermal_diffusivity_at_300_k_mm2_per_s": 0.136, "by_temperature_w_per_m_k": {"100 K": 0.149, "150 K": 0.155, "200 K": 0.157, "250 K": 0.158, "300 K": 0.158, "400 K": 0.159, "500 K": 0.159, "600 K": 0.159}, "notes_on_the_results": {"cautions": ["In cells 4 and 5, some interpolated modes away from Γ are imaginary, and are left out.", "In cell 4, halving or doubling the Gaussian changes the value at 300 K by 25%.", "In cell 4, halving or doubling the Gaussian changes the value at 100 K by 26%."]}}, "minimum_thermal_conductivity": {"method": "Cahill and Pohl's formula, for comparison, with the speeds of sound from Voigt's averages of VASP's r²SCAN+rVV10 elastic constants. For those a learned potential proposed how the ions follow a strain.", "known_error": "It reads high. For about 35 chalcogenides, the value at 300 K was a median 1.3 times the measured one, and 1.1 to 2.1 for eight in ten. Such cells' Young's moduli average about 14% under the measured ones, so the speeds are probably a little low.", "longitudinal_and_transverse_speeds_km_per_s": [2.23, 1.19], "at_300_k_w_per_m_k": 0.24, "at_high_temperature_w_per_m_k": 0.24}, "thermodynamics": {"method": "Our harmonic sums over the same r²SCAN+rVV10 modes of our DFT code, at constant volume.", "known_error": "They weren't checked against measurements. They leave out anharmonicity, expansion, the glass transition and the configurational entropy.", "heat_capacity_j_per_g_k": {"100 K": 0.174, "150 K": 0.19, "200 K": 0.196, "250 K": 0.199, "300 K": 0.201, "400 K": 0.203, "500 K": 0.204, "600 K": 0.204}, "vibrational_entropy_at_300_k_j_per_k_and_mole_of_atoms": 50.6, "zero_point_energy_mev_per_atom": 16.9}, "vibrations": {"method": "Our sums over the same harmonic r²SCAN+rVV10 modes and Allen–Feldman diffusivities of our DFT code, with the cells pooled. A participation ratio is 1 where all atoms share a mode's energy equally.", "known_error": "They weren't checked against measurements. In four cells of various glasses, VASP's wavenumbers agreed within about 5 cm⁻¹ (root mean square). So small a cell describes the lowest band poorly, and overstates a localised mode's participation ratio.", "columns": ["per cent of the modes", "their mean diffusivity in mm²/s", "per cent of the conductivity at 300 K", "their mean participation ratio at Γ"], "by_wavenumber_per_cm": {"0 to 20": [3.9, 0.562, 16.7, 0.45], "20 to 40": [13.6, 0.267, 27.2, 0.51], "40 to 60": [17.0, 0.181, 22.9, 0.5], "60 to 80": [15.3, 0.129, 14.7, 0.44], "80 to 100": [11.3, 0.084, 7.0, 0.31], "100 to 120": [7.9, 0.061, 3.5, 0.2], "120 to 140": [8.4, 0.05, 3.1, 0.21], "140 to 160": [10.4, 0.045, 3.4, 0.23], "160 to 180": [8.2, 0.023, 1.4, 0.14], "180 to 200": [2.4, 0.006, 0.1, 0.05], "200 to 220": [1.6, 0.004, 0.0, 0.03], "220 to 240": [0.1, 0.0, 0.0, 0.02]}}, "notes_on_the_results": {"remarks": ["3 of the 6 melts showed Bragg peaks at first, and ended amorphous only when cooled again, faster.", "1 of the 6 melts ended with crystallites or stacked layers, and is left out."]}, "run_times": ["r²SCAN+rVV10 relaxation, perturbation theory and Allen–Feldman sums in our DFT code, 5 runs (97 to 103 atoms): 2,839 to 3,804 s each on 16 vCPUs (AMD EPYC)."]}